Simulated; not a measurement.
{"formula": "MgAl2S4", "space_group": "R-3m", "property": "point defect", "of": {"defect": "Li on Mg's site"}, "method": {"name": "DD-RSH-CAM supercell at one k-point, with the atoms held where r²SCAN+rVV10 left them after a search in PBEsol, and corrected for its size", "program": "VASP 6.6.1, with our DFT code for the band gap and the permittivities, our DFT code for the search for higher spins, and pydefect 0.10.1 for the correction", "known_error": "Four deep acceptors' levels were 0.4 to 1.2 eV deeper than measured."}, "notes": ["Charges from +1 to −1 were calculated, in a supercell of 49 atoms whose images lie 9.8 Å apart. There, at one mean-value k-point, away from Γ, VASP relaxed nine defect structures with PBEsol, and then, with r²SCAN+rVV10, the best at each charge that the defect held. A relaxation stops, often at its first step in the second functional, once it is predicted to gain under 4 meV more in the first or 8 meV in the second, and that gain is counted. One that runs out of steps may have up to 50 meV left. The size correction (after Kumagai and Oba) uses a static permittivity of 5.8 to 8.6 by axis.", "VASP then ran DD-RSH-CAM on four of the defect's structures and on the perfect cell, with the atoms held. Those are the states that were stable in r²SCAN or might become so, and the hybrid hasn't tested any other charge. The valence-band top is the perfect cell's highest level, moved by r²SCAN's step from its k-point to the true top, and the gap of 3.7 eV is DD-RSH-CAM's by our DFT code. DD-RSH-CAM's share of exact exchange falls from 100% at short range to 22% at long range, which is the inverse of the crystal's electronic permittivity, and is half way between at 0.4 Å.", "This Li has no valence electron left to give once the defect's charge is −1, so at +1 the further holes are on the host's atoms. Only the nearest neighbours are listed, so longer bonds may be left out.", "The remaining notes are on the crystal's structure and ground state.", "The gap in r²SCAN+rVV10 is typically 20 to 30% too narrow, by our tests."], "values": {"host_band_gap_eV": 3.74, "stable_charges": [1, 0, -1], "transition_levels": [{"charges": "+1/0", "above_valence_band_eV": null, "below_conduction_band_eV": null}, {"charges": "0/-1", "above_valence_band_eV": 0.87, "below_conduction_band_eV": 2.88}]}, "structure": {"cell": {"a": 3.685, "c": 36.643}, "sites": [["Mg", "3a", 0, 0, 0], ["Al", "6c", 0, 0, 0.2369], ["S", "6c", 0, 0, 0.1224], ["S", "6c", 0, 0, 0.2957]], "relaxed_in": "r²SCAN+rVV10", "starting_structure": "a calculated one from the Materials Project"}, "ground_state": {"method": "r²SCAN+rVV10", "program": "our DFT code", "energy_above_hull_meV_per_atom": 38, "magnetic_order": "none"}, "notes_on_the_results": {"notes": ["As the Fermi level rises through the gap, the defect's charge goes from +1 to 0, then −1. (0/−1) lies 0.87 eV above the valence-band top and 2.88 eV below the conduction-band bottom.", "At a charge of −1, it has 6 S at 2.50 to 2.52 Å, where Mg had 6 S at 2.54 Å. At a charge of 0, with one unpaired electron and 39% of the atoms' spin on one S, it has 6 S at 2.41 to 2.76 Å, where Mg had 6 S at 2.54 Å. At a charge of +1, it has 6 S at 2.44 to 2.57 Å, where Mg had 6 S at 2.54 Å.", "Where a closed shell's last filled and first empty orbitals lay close in energy and were at least partly localised, our DFT code relaxed it in r²SCAN+rVV10 both without spin and as a triplet. For the charge of +1, where they lay 0.25 eV apart, the triplet lies 0.52 eV higher than the closed shell once the spread carriers have moved with the band edges (0.09 eV higher before). So the spin at +1 is unsure in r²SCAN+rVV10. Our DFT code then ran DD-RSH-CAM on both spins, each held at its own structure in r²SCAN+rVV10. In DD-RSH-CAM the triplet at +1 is 0.09 eV lower than the closed shell, but the closed shell is kept, since the other's wide orbital gains too much by exchange with itself in so small a cell. That is too near for DD-RSH-CAM to settle the spin. At the closed shell's structure instead, the triplet lies 0.03 eV lower than the closed shell, but isn't counted, since it hasn't relaxed. No state with opposed spins and no net moment was sought.", "With self-interaction taken out, the study in r²SCAN traps a hole 0.77 eV from the valence-band top, at a charge of 0. Methods can differ by half an eV or more on such a carrier, even on one structure.", "With two or more holes, this defect may have a lower structure than the search found, since the atoms around it can then bond or move in more ways than were tried. So the values that this is likeliest to change aren't given, and the others are for the structures that were found.", "The remaining notes are on the crystal's structure and ground state.", "The crystal lies 38 meV per atom above another structure of this formula, a measured one (COD 1536643) in space group Pnma."]}, "run_times": {"this_property": ["Our DFT code, r²SCAN DFPT permittivity and Born charges with their ground state (7 atoms, 121 k-points, further k-points of its own for the field's response): 24 s on 4 vCPUs (AMD EPYC).", "Our DFT code, RPA@r²SCAN dielectric matrix at one q-point with its ground state (7 atoms, 16 k-points, 1,290 empty bands, 150 eV screening cutoff): 13 s on 16 vCPUs (AMD EPYC).", "Our DFT code, DD-RSH-CAM single point (7 atoms, 100 k-points): 35 s on 16 vCPUs (Intel Xeon).", "Our DFT code, DD-RSH-CAM's screened stand-in single point with band energies (7 atoms, 100 k-points, bands at 2 k-points): 47 s on 16 vCPUs (AMD EPYC).", "Our DFT code, r²SCAN single point, 2 runs (7 atoms): 4 s (100 k-points) and 5 s (256 k-points) on 4 vCPUs (AMD EPYC).", "Our DFT code, r²SCAN single point with band energies, 2 runs (7 atoms, 100 k-points): 4 s (bands at 19 k-points) and 5 s (bands at 59 k-points) on 4 vCPUs (AMD EPYC).", "Our DFT code, HSE06 single point with band energies (7 atoms, 100 k-points, bands at 2 k-points): 28 s on 16 vCPUs (AMD EPYC).", "Our DFT code, r²SCAN single point with band energies (7 atoms, 128 k-points, bands at 4 k-points): 8 s on 4 vCPUs (AMD EPYC).", "Our DFT code, r²SCAN DFPT Γ-point phonons, permittivity and Born charges with their ground state (7 atoms, 121 k-points, further k-points of its own for the field's response): 15 s on 16 vCPUs (AMD EPYC).", "pydefect, finite-size charge corrections, 19 runs: 2 to 4 s each on 4 vCPUs, summing to 45 s.", "Our DFT code, r²SCAN+rVV10 relaxation of a supercell's atoms, to compare its spins, 2 runs (49 atoms, 1 k-point): 21 s (2 steps) and 91 s (spin-polarised, 4 steps) on 4 vCPUs (Intel Xeon).", "Our DFT code, DD-RSH-CAM single point of a supercell, to compare its spins, 3 runs (49 atoms, 1 k-point): from 41 s to 2.0 min (spin-polarised) on 4 vCPUs (Intel Xeon), summing to 4.5 min.", "Its runs, timed or not, include those on the perfect crystal, and the semilocal search for the defect's structures."]}}